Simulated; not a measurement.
{"formula": "FePd5Al2", "space_group": "Pbam", "property": "orbital make-up of the electronic states", "method": {"name": "r²SCAN, with Löwdin's projections of the states", "program": "our DFT code", "known_error": "In our tests on 61 crystals, our DFT code and VASP agreed within 0.05 eV on a centre and 1 point on a share nine times in ten, but another choice of orbitals often changes a share by 10 to 60% of itself, and typically moves a centre by 0.1 eV, or by 0.3 for an early metal's d and 0.7 for a metal's p."}, "notes": ["Our DFT code projects the states on free atoms' orbitals, made orthogonal by Löwdin's method, and our own script averages over energy, so counts and shares are approximate.", "A shell's centre is the mean energy of the middle 80% of its filled states, over all its element's atoms, and its marks are the means around their 10% and 90% points. Its count includes its share of the bonds, so a formally empty shell has one too.", "Energies are from the Fermi level, and states are counted down to −12 eV, or −17 for Al 3p. A shell may have gaps between its marks, so its centre is a mean and needn't be a level. Weight in a distant band can pull a mark far out, and the centre too.", "Densities of states are of both spins, and are converged to about 5%, except beside narrow peaks and in dips. Those at the Fermi level are averaged over about 0.1 eV, so beside a steep edge they take in its tail.", "The rest of the states lies in shells that aren't named, such as most elements' outer s, or in no orbital, as between the atoms. Most metals' empty p shells aren't projected on, so their neighbours' counts and shares take in part of that weight.", "The remaining notes are on the crystal's structure and ground state.", "r²SCAN puts the magnetic metals Cr, Fe and Co too low in energy beside many of their compounds, so one that has been made can seem unstable, most of all where that element is among its competing phases.", "r²SCAN can give a metal moments that are too large, or that the real one lacks, and can choose the wrong order."], "structure": {"cell": {"a": 5.38, "b": 10.604, "c": 4.001}, "sites": [["Fe", "2a", 0, 0, 0], ["Pd", "2c", 0, 0.5, 0], ["Pd", "4g", 0.0806, 0.2366, 0], ["Pd", "4h", 0.1976, 0.8897, 0.5], ["Al", "4h", 0.1802, 0.6382, 0.5]], "relaxed_in": "r²SCAN", "starting_structure": "a calculated one from the Alexandria database"}, "values": {"filled_shells": {"Fe 3d": {"electrons_per_atom": 6.4, "centre_eV": -3.69, "lower_mark_eV": -5.5, "upper_mark_eV": -0.9}, "Pd 4d": {"electrons_per_atom": 9.3, "centre_eV": -3.42, "lower_mark_eV": -5.4, "upper_mark_eV": -1.5}, "Al 3p": {"electrons_per_atom": 2.1, "centre_eV": -4.1, "lower_mark_eV": -6.5, "upper_mark_eV": -1.0}}, "states_at_the_fermi_level_per_eV_per_atom": 0.36, "mean_states_per_eV_per_atom_in_ranges_from_the_fermi_level": {"−1.5 to 0 eV": 0.58, "−0.3 to 0 eV": 0.44, "0 to 0.3 eV": 0.37, "0 to 1.5 eV": 0.5}, "shares_at_the_fermi_level_percent": {"Pd 4d": 32, "Fe 3d": 30, "Al 3p": 15, "the rest": 24}, "states_at_the_fermi_level_per_eV_per_atom_of_its_element": {"Fe 3d": 0.85, "Pd 4d": 0.18, "Al 3p": 0.22}}, "ground_state": {"method": "r²SCAN", "program": "our DFT code", "energy_above_hull_meV_per_atom": 46, "magnetic_order": "ferromagnetic"}, "notes_on_the_results": {"notes": ["Within 1.5 eV of the Fermi level the density of states, per eV and atom and averaged over about 0.1 eV, is highest (0.89) at −1.45 eV. Within 1.5 eV of the Fermi level it is lowest (0.34) at −0.65 eV."]}, "run_times": {"this_property": ["Our DFT code, r²SCAN single point with density of states (16 atoms, 252 k-points, 1,344-point k-mesh for the density of states, spin-polarised): 3.8 min on 16 vCPUs (Intel Xeon)."]}}